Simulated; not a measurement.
{"formula": "Y5SbSe5", "space_group": "C2/m", "property": "Mössbauer parameters", "of": {"nucleus": "121Sb"}, "method": {"name": "r²SCAN+rVV10", "program": "dft", "known_error": "In our tests its isomer shifts missed 16 measured ones by 0.5 mm/s on average, and its quadrupole couplings missed 83 measured ones of various elements, three of them Sb's, by 10% in the median."}, "notes": ["The parameters are for atoms at rest. Velocities are for the γ ray of 37.13 keV. The coupling is eQVzz, for the ground level's tabulated quadrupole moment Q of −543 mb (Stone, IAEA, INDC(NDS)-0833, 2021).", "The isomer shift is against InSb, from the density at the nucleus by a straight line that is fitted to the measured shifts of 16 sites. In our tests that line put InSb itself at +0.47 mm/s, and not at zero. How well it ranks similar crystals hasn't been tested.", "Spin–orbit coupling is left out, which can move the gradients at and beside Sb. In our tests it moved some heavy elements' by next to nothing, and Bi's in Bi₂Se₃ by over half.", "Where the asymmetry is near 1, the signs and Vzz's axis say little."], "caution": "Some of these results are doubtful; see the notes after them.", "values": {"sites": {"Sb": {"isomer_shift_mm_per_s": 1.68, "quadrupole_coupling_mm_per_s": -0.41, "Vzz_1e21_V_per_m2": 0.93, "asymmetry": 0.83, "Vzz_axis": "towards a neighbouring Y"}}}, "structure": {"cell": {"a": 12.948, "b": 5.826, "c": 8.227, "beta": 108.24}, "sites": [["Y", "2a", 0, 0, 0], ["Y", "4i", 0.332, 0, 0.6569], ["Y", "4i", 0.3345, 0, 0.1784], ["Sb", "2b", 0, 0.5, 0], ["Se", "2d", 0, 0.5, 0.5], ["Se", "4i", 0.1644, 0, 0.3351], ["Se", "4i", 0.1708, 0, 0.8375]], "relaxed_in": "r²SCAN+rVV10", "starting_structure": "a calculated one from the Alexandria database"}, "ground_state": {"method": "r²SCAN+rVV10", "program": "dft", "energy_above_hull_meV_per_atom": 26, "magnetic_order": "none"}, "notes_on_the_results": {"notes": ["At Sb, a coarser mesh of k-points changes the quadrupole coupling by 0.06 mm/s.", "By Löwdin's projections, Sb's valence shell holds 1.46 s and 4.00 p electrons, of which the p orbital along the axis of Vzz holds 1.34 electrons, and the two across it 1.33 each on average. These counts move charge from anions to cations, so they compare only between sites with like neighbours, and to about 0.03 electron. In our tests an imbalance of under 0.2 electron followed the gradient poorly. In a few test crystals an s electron was worth about −19 mm/s of shift, and a p electron +1."]}, "run_times": {"this_property": ["r²SCAN+rVV10 single point with electric field gradients, 2 runs (11 atoms): 16 s (288 k-points) and 24 s (648 k-points) on 16 vCPUs (AMD EPYC).", "r²SCAN+rVV10 single point (11 atoms, 288 k-points): 23 s on 16 vCPUs (AMD EPYC).", "Together these used 17 vCPU-minutes."]}}